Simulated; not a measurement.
{"formula": "TlLu2F7", "space_group": "Cmmm", "property": "Bader charges", "method": {"name": "r²SCAN, with Bader's analysis of the density", "program": "our DFT code", "known_error": "In our tests on over 100 crystals, our DFT code's and VASP's mean charges of an element differed by 0.01 e in the median, and by about 0.3 e at most, in perchlorates, where our DFT code's match a calculation with all the electrons."}, "notes": ["A Bader charge is not an oxidation state: in a salt it's usually smaller, and in an alloy it also counts how the atoms share the space.", "Our own script averages the atoms' charges, and gives any maximum of the density on a bond between two like atoms of a non-metal or metalloid to those atoms.", "The values leave out spin–orbit coupling.", "The remaining notes are on the crystal's structure and ground state.", "Without spin–orbit coupling, the gap in r²SCAN of a halide of Tl or Pb is typically about 10% too narrow.", "With spin–orbit coupling a gap in r²SCAN is usually too narrow, so it needn't be nearer the real one than the gap without."], "structure": {"cell": {"a": 6.876, "b": 11.133, "c": 4.27}, "sites": [["Tl", "2a", 0, 0, 0], ["Lu", "4j", 0, 0.3071, 0.5], ["F", "2c", 0.5, 0, 0.5], ["F", "4i", 0, 0.2955, 0], ["F", "8q", 0.1891, 0.1452, 0.5]], "relaxed_in": "r²SCAN", "starting_structure": "a calculated one, made by putting other elements into a structure from the Materials Project or the Crystallography Open Database and relaxing it with the learned potential PET-OMat"}, "values": {"mean_charges_e": {"Tl": 0.91, "Lu": 2.37, "F": -0.81}, "mean_basin_volumes_Å3": {"Tl": 31.0, "Lu": 11.4, "F": 15.5}}, "ground_state": {"method": "r²SCAN", "program": "our DFT code", "energy_above_hull_meV_per_atom": 21, "magnetic_order": "none"}, "run_times": {"this_property": ["Our DFT code, r²SCAN single point with Bader charges (10 atoms, 252 k-points): 27 s on 4 vCPUs (Intel Xeon)."]}}